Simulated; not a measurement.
{"formula": "TiGeO4", "space_group": "I-4m2", "property": "dielectric response", "method": {"name": "r²SCAN perturbation theory, at 0 K", "program": "dft", "known_error": "In our tests against measurements, in r²SCAN, electronic permittivities under 5, in transition metals' compounds, were typically 10% off (4 crystals), and static ones under 20 were 4% off (85, mostly measured at room temperature)."}, "notes": ["The indices and the reflectance, at normal incidence, hold well below the gap and above the vibrations, and the polarisability is by Clausius and Mossotti's relation. A single permittivity is a mean over directions, and the single index and the reflectance follow from the mean electronic permittivity. The principal indices are listed lowest first, and the birefringence is their spread.", "Tensors have x along a and y in the plane of a and b, and a Born tensor is that of the atom at its site's listed position, with a row for each direction of the field. An element's sites are numbered in the structure's order.", "The listed frequencies are harmonic, at Γ and transverse, with each degenerate set given once. Stability away from Γ wasn't calculated.", "The static permittivity is for a cell that keeps its shape, so it leaves out any part from a piezoelectric strain.", "The remaining notes are on the crystal's structure and ground state.", "The gap in r²SCAN is typically 20 to 30% too narrow, by our tests."], "caution": "Some of these results are doubtful; see the notes after them.", "values": {"static_permittivity": 16.4, "electronic_permittivity": 4.86, "ionic_permittivity": 11.5, "refractive_index": 2.2, "principal_refractive_indices": [2.196, 2.196, 2.22], "birefringence": 0.024, "reflectance_below_the_gap": 0.141, "electronic_polarisability_Å3_per_formula_unit": 8.84, "static_permittivity_tensor": [[18.3, 0, 0], [0, 18.3, 0], [0, 0, 12.6]], "electronic_permittivity_tensor": [[4.82, 0, 0], [0, 4.82, 0], [0, 0, 4.93]], "born_charges_e": [{"site": "Ti", "mean": 5.56, "tensor": [[5.85, 0, 0], [0, 5.85, 0], [0, 0, 4.99]]}, {"site": "Ge", "mean": 4.26, "tensor": [[4.2, 0, 0], [0, 4.2, 0], [0, 0, 4.37]]}, {"site": "O1", "mean": -2.28, "tensor": [[-1.21, 0, 0], [0, -2.94, 0], [0, 0, -2.71]]}, {"site": "O2", "mean": -2.63, "tensor": [[-1.07, 0, 0], [0, -4.83, 0], [0, 0, -1.97]]}], "infrared_active_frequencies_cm-1": [195, 245, 322, 404, 463, 522, 595, 762], "permittivity_that_each_adds": [0.17, 0.11, 4.94, 0.11, 2.44, 3.75, 0.01, 0.01], "other_optical_frequencies_cm-1": [546, 574], "highest_polar_longitudinal_frequency_cm-1": 846}, "structure": {"cell": {"a": 3.702, "c": 9.611}, "sites": [["Ti", "2a", 0, 0, 0], ["Ge", "2c", 0, 0.5, 0.25], ["O", "4e", 0, 0, 0.2089], ["O", "4f", 0, 0.5, 0.0539]], "relaxed_in": "r²SCAN", "starting_structure": "a calculated one from the Alexandria database"}, "ground_state": {"method": "r²SCAN", "program": "dft", "energy_above_hull_meV_per_atom": 57, "magnetic_order": "none"}, "notes_on_the_results": {"notes": ["The k-mesh may be coarse for the vibrations. It wasn't refined further, since a small error in their forces would change the static permittivity by under 4%.", "Of the 11.5 that the ions add to the mean permittivity, 4.94 comes from the vibration at 322 cm⁻¹ (kinetic energy 74% O, 14% Ti and 12% Ge), 3.75 from that at 522 cm⁻¹ (91% O) and 2.44 from that at 463 cm⁻¹ (60% O and 36% Ti). The lowest vibration that adds 0.1 or more is at 195 cm⁻¹ (43% Ti, 38% Ge and 20% O), and adds 0.17. The polar vibrations' mean frequency, weighted by what each adds and taken over inverse squares, is 380 cm⁻¹.", "The lowest optical vibration's kinetic energy is 43% Ti, 38% Ge and 20% O, and the highest one's 98% O."]}, "run_times": {"this_property": ["r²SCAN DFPT Γ-point phonons, permittivity and Born charges with their ground state (6 atoms, 147 k-points, further k-points of its own for the field's response): 23 s on 4 vCPUs (AMD EPYC)."]}}